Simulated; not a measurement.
{"material": "amorphous Si₅₇Al₄₃ oxynitride with 10% N", "nominal_atomic_percent": {"Al": 15.93, "N": 6.3, "O": 56.67, "Si": 21.11}, "how_its_cells_were_made": "The learned potential PET-MAD-S 1.6 cooled 6 melts of about 101 atoms (starting temperature 3900 to 4200 K) at 86 to 93 K/ps, with its pressure corrected to DFT's, to 45% of their starting temperature, and then to 300 K in a few ps. VASP, in r²SCAN+rVV10 without spin, then relaxed each glass's atoms and volume at 0 K. Springs kept the hot anions from pairing. So fast a quench leaves more disorder than a real glass has, and the composition may really crystallise or unmix.", "cell": "Number 4 of 6. One cell's values scatter about the glass's.", "atoms_in_the_cell": {"Al": 16, "N": 6, "O": 57, "Si": 21}, "structure": {"method": "A learned potential's quench, last relaxed in r²SCAN+rVV10 by our DFT code.", "cubic_cell_side_angstrom": 10.763, "positions_angstrom": {"Al": [[8.92, 7.74, 1.45], [8.7, 6.46, 4.58], [6.12, 4.34, 9.91], [7.97, 6.63, 7.9], [3.6, 8.91, 6.66], [5.73, 8.39, 1.42], [0.38, 2.58, 9.93], [9.93, 0.48, 8.38], [10.26, 5.86, 9.87], [6.04, 7.49, 5.66], [4.55, 0.3, 7.99], [9.91, 3.87, 5.89], [8.94, 4.35, 0.8], [1.34, 0.52, 4.26], [9.48, 9.54, 3.24], [4.1, 0.96, 0.41]], "N": [[9.61, 9.46, 1.42], [9.77, 3.99, 9.88], [5.48, 9.16, 10.49], [2.11, 3.25, 9.8], [9.54, 3.62, 2.33], [4.44, 7.29, 6.5]], "O": [[3.21, 10.21, 0.27], [5.7, 0.54, 4.22], [9.0, 7.68, 3.3], [7.1, 2.61, 2.85], [8.33, 1.17, 1.13], [3.75, 9.53, 8.4], [9.02, 4.33, 7.27], [4.42, 4.53, 6.54], [2.2, 8.89, 5.68], [3.36, 2.29, 1.25], [1.19, 4.41, 3.47], [4.8, 3.62, 9.08], [8.14, 10.03, 10.0], [7.49, 5.21, 8.97], [1.12, 6.12, 10.1], [2.92, 5.74, 8.17], [1.42, 7.81, 8.12], [3.08, 4.97, 1.1], [5.76, 1.37, 0.77], [8.65, 1.12, 7.38], [8.88, 2.96, 4.89], [7.19, 7.98, 8.6], [0.76, 3.44, 6.23], [2.89, 2.38, 7.41], [3.97, 1.28, 9.35], [9.35, 6.14, 0.64], [6.32, 9.3, 2.71], [5.4, 5.66, 10.71], [10.26, 9.58, 8.15], [7.45, 2.71, 8.89], [4.15, 10.67, 6.28], [7.36, 7.87, 0.61], [1.02, 7.15, 3.92], [4.48, 7.25, 1.78], [6.25, 0.35, 8.18], [9.73, 6.9, 8.42], [10.2, 5.47, 5.04], [6.43, 9.13, 5.4], [3.18, 7.67, 10.06], [6.2, 2.42, 6.68], [7.27, 3.63, 0.5], [5.32, 4.83, 2.39], [7.86, 5.11, 3.54], [10.51, 7.99, 6.06], [0.93, 3.25, 1.13], [2.23, 5.7, 5.63], [6.03, 6.71, 4.12], [8.27, 10.45, 4.04], [0.32, 9.72, 4.07], [0.58, 1.77, 3.33], [3.01, 0.25, 3.88], [0.42, 1.78, 8.23], [4.1, 2.32, 5.1], [10.14, 0.88, 10.19], [1.24, 0.85, 5.96], [7.73, 6.7, 6.12], [6.08, 4.06, 4.76]], "Si": [[1.06, 5.63, 4.52], [6.16, 5.21, 3.67], [7.15, 1.56, 7.7], [3.44, 2.8, 8.9], [2.2, 6.79, 9.15], [1.36, 2.12, 6.9], [10.67, 8.14, 7.69], [8.34, 3.42, 3.48], [4.51, 5.74, 1.26], [6.71, 10.02, 4.09], [4.22, 0.73, 4.8], [9.09, 10.7, 0.39], [3.87, 9.12, 10.04], [7.03, 8.8, 9.97], [2.52, 3.51, 0.67], [0.37, 3.21, 2.67], [3.53, 5.87, 6.66], [5.16, 3.3, 5.81], [8.52, 3.91, 8.7], [0.9, 8.42, 4.94], [7.03, 2.11, 1.3]]}}, "density": {"method": "The volume that VASP's r²SCAN+rVV10 gave after the learned potential's quench.", "known_error": "It was 4% from the measured density (root mean square) in 45 oxide glasses and dense films.", "g_per_cm3": 2.69}, "thermal_conductivity": {"method": "Calculated by the harmonic theory of Allen and Feldman, in r²SCAN+rVV10 without spin, by our plane-wave PAW DFT code. That relaxed the cell's atoms again at its volume, to 0.003 eV/Å, and found its force constants by perturbation theory, at 500 eV and Γ. They were interpolated to 4×4×4 wavevectors, with the long-ranged forces of the Born charges. A mode's diffusivity sums its couplings to the others by the heat flux, and we gave that sum's delta function a Gaussian's standard deviation of 1.5 meV, which is four spacings of the lower half of the modes. The modes have Bose–Einstein statistics, and the structure is frozen at every temperature. Anharmonicity, the long free paths of sound waves, any electrons' heat and a film's interfaces are left out.", "known_error": "It usually reads low, and it failed its check on films. For about 55 bulk oxide glasses at room temperature, it gave a median 0.8 of the measured value, and 0.65 to 1.1 for eight in ten. About a quarter of those were measured as diffusivities, which we multiplied by our own heat capacities. For 19 oxide and nitride films the median was 0.8 too, but that range was 0.5 to 1.6, and it predicted the changes between one laboratory's films no better than assuming none. In–Zn and In–Ga–Zn oxides read 0.45 to 0.75, and no oxide of Hf or Zr could be checked. Other temperatures are nearly unchecked, and the cold values can be much lower still, as Si₃N₄'s was at 100 K.", "at_300_k_w_per_m_k": 1.07, "along_x_y_and_z_at_300_k_w_per_m_k": [1.12, 1.06, 1.03], "by_temperature_w_per_m_k": {"100 K": 0.473, "150 K": 0.699, "200 K": 0.863, "250 K": 0.982, "300 K": 1.07, "400 K": 1.19, "500 K": 1.26, "600 K": 1.31}}, "dielectric_response": {"method": "Perturbation theory in r²SCAN+rVV10 by our DFT code, on a shifted 2×2×2 mesh, with the ions' part from the harmonic modes at Γ. One soft mode can dominate that part in a cell.", "known_error": "These weren't themselves checked against measurements. In 356 oxide cells both constants were a median 2% above those of a method in VASP, whose static constant erred by about 25% against measured oxides. That one was 1.6 to 1.8 times too high for five of nine films with much La or Zr, and only 0.4 to 0.6 of the four highest measured constants, those of Nb₂O₅, SrTa₂O₆, LaLuO₃ and a bismuth borate.", "electronic_dielectric_constant": 2.59, "static_dielectric_constant": 5.85, "mean_born_charges_e": {"Al": 2.72, "N": -2.02, "O": -1.73, "Si": 3.19}}, "run_times": ["r²SCAN+rVV10 relaxation, perturbation theory with a field and Allen–Feldman sums in our DFT code (100 atoms): 447 s on 16 vCPUs (AMD EPYC)."]}